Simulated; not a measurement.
{"material": "amorphous Ta₇₅Zn₁₉Ti₆ oxide", "family": "optical oxide films and glasses", "design": {"base": "Ta", "second": "Zn", "second_percent": 19, "third": "Ti", "third_percent": 6, "fourth": null, "fourth_percent": 0}, "nominal_atomic_percent": {"O": 68.6, "Ta": 23.55, "Ti": 1.88, "Zn": 5.97}, "method": "One cell of this glass, which learned potentials quenched from the melt and DFT then relaxed. One cell's values scatter about the glass's. Springs kept the hot anions from pairing. So fast a quench leaves more disorder than a real glass has, and the composition may really crystallise or unmix. VASP then calculated the cells in r²SCAN+rVV10 at one k-point, without spin. A cell counts as relaxed if no force is over 0.15 eV/Å. A learned potential proposes how the ions follow a strain or a field, and directions in which it slides are pinned. That can leave one cell's modulus a fifth too high. The moduli are Voigt's averages, an upper bound. Neighbours are counted within 1.32 times the cation's usual distance to its three nearest anions, and their means are over the cations. The mean bond length averages each kind of bond's median. The formation energy is from the elements' crystals and molecules, whose runs had their own cutoff and k-meshes, with no correction. The electrons' responses are plain r²SCAN's. The spectrum is of independent electrons on a finer mesh, with the empty bands raised by HSE06's shift. Tauc's line is fitted where α is 30,000 to 200,000 per cm, and no gap is given where it ends well below the cells' lowest transitions. The index is at 633 nm, from ε∞ in a finite field, with that spectrum's dispersion.", "check_against_measurements": {"summary": "Against measurements on dense films and bulk glasses of oxides and oxynitrides, this method's mean error, and its root-mean-square error in a change, were: density 1% low and 5% (45 cases); Young's modulus 18% low and 21% (29 cases); index 1% high and 3% (34 cases); dielectric constant κ 3% low and 37% (76 cases); Tauc gap 13% low and 23% (31 cases, and 1 with no value). Over amorphous materials of all sorts, they were 1% high and 2% for 50 bond lengths, and 1% high and 13% for 53 coordination numbers. No formation energy or thermal conductivity was compared.", "properties": {"density": {"bar": "met", "least_change_taken_as_resolved": "12%"}, "Young's modulus": {"bar": "missed, with an error in a change of 21% (23% among films), against a bar of 11% and 64% for predicting no change", "least_change_taken_as_resolved": "26%"}, "refractive index": {"bar": "missed, with an error in a change of 4.1% among films, against a bar of 3.5% and 19% for predicting no change", "least_change_taken_as_resolved": "7%"}, "dielectric constant κ": {"bar": "missed, with an error in a change of 37% (45% among films), against a bar of 15% and 90% for predicting no change", "least_change_taken_as_resolved": "57%"}, "Tauc gap": {"bar": "missed, with an error in a change of 23%, against a bar of 9% and 39% for predicting no change", "least_change_taken_as_resolved": "26%"}, "mean bond length": {"bar": "missed, with an error in a change of 2.7% among films, against a bar of 2% and 22% for predicting no change", "least_change_taken_as_resolved": "4%"}, "mean coordination number": {"bar": "missed, with an error in a change of 13% (15% among films), against a bar of 10% and 69% for predicting no change", "least_change_taken_as_resolved": "17%"}}}, "atoms_in_the_cell": {"O": 70, "Ta": 24, "Ti": 2, "Zn": 6}, "density_g_per_cm3": 6.688, "youngs_modulus_gpa": 85.197, "mean_coordination": 5.375, "mean_bond_length_angstrom": 1.971, "formation_energy_ev_per_atom": -2.854, "bulk_modulus_gpa": 60.364, "shear_modulus_gpa": 33.681, "failures": [], "structure_from_the_learned_potential": {"cubic_cell_side_angstrom": 11.448, "positions_angstrom": {"O": [[10.73, 10.689, 4.25], [9.321, 2.387, 5.306], [5.238, 5.481, 0.122], [1.266, 6.266, 8.564], [3.414, 7.982, 6.749], [2.327, 5.53, 10.881], [3.926, 9.847, 4.186], [8.464, 6.853, 3.512], [10.136, 10.843, 6.717], [7.838, 0.812, 6.999], [2.666, 0.055, 1.151], [4.981, 0.157, 2.747], [10.647, 8.023, 3.105], [9.505, 4.219, 1.825], [1.924, 7.173, 3.959], [2.54, 5.514, 6.124], [7.229, 9.596, 2.189], [8.291, 11.362, 9.918], [10.557, 10.937, 9.208], [5.493, 7.535, 8.389], [1.513, 8.043, 0.67], [11.093, 6.724, 10.686], [6.797, 10.882, 4.686], [2.945, 1.633, 3.364], [9.062, 3.752, 7.712], [7.563, 7.47, 6.237], [2.441, 3.106, 7.909], [7.166, 5.604, 8.182], [7.931, 4.87, 5.48], [9.898, 10.078, 1.577], [2.141, 2.941, 1.094], [3.003, 10.567, 10.282], [3.783, 5.185, 8.434], [6.497, 2.335, 4.659], [5.217, 0.697, 11.304], [4.465, 9.307, 1.563], [11.444, 4.385, 6.685], [3.072, 5.16, 2.013], [0.244, 1.07, 2.268], [3.532, 8.007, 10.739], [1.793, 11.275, 4.709], [1.287, 3.867, 3.886], [9.416, 8.968, 10.827], [5.937, 8.069, 4.021], [9.115, 6.891, 1.153], [0.89, 8.875, 5.842], [6.29, 5.115, 3.528], [4.07, 3.846, 4.428], [1.721, 1.241, 10.17], [9.243, 0.907, 0.859], [4.355, 1.233, 8.637], [10.43, 5.266, 4.447], [1.119, 8.95, 9.587], [7.873, 9.473, 7.964], [7.255, 2.843, 1.237], [5.233, 3.373, 6.79], [0.193, 11.126, 11.326], [8.63, 0.87, 3.401], [3.791, 3.012, 10.427], [8.63, 2.603, 10.163], [7.246, 7.519, 10.246], [9.271, 7.132, 8.706], [4.619, 3.236, 1.667], [0.322, 6.032, 2.021], [6.141, 3.393, 9.285], [1.265, 11.147, 7.621], [11.011, 2.637, 0.108], [8.553, 5.113, 10.603], [5.413, 5.884, 5.796], [1.864, 9.595, 2.467]], "Ta": [[7.843, 4.11, 9.113], [9.125, 7.02, 10.663], [8.817, 11.025, 8.06], [5.815, 9.903, 3.303], [0.929, 7.857, 2.551], [3.643, 4.485, 0.316], [10.182, 0.071, 2.729], [1.137, 10.834, 9.451], [0.469, 10.596, 5.876], [1.008, 1.575, 0.515], [2.994, 9.439, 0.525], [4.369, 6.544, 7.223], [9.571, 4.097, 5.894], [6.977, 6.63, 4.603], [2.987, 11.243, 3.135], [9.7, 10.771, 11.05], [7.508, 7.52, 8.134], [2.83, 3.5, 3.019], [10.009, 5.821, 2.618], [7.717, 1.067, 5.074], [9.003, 2.774, 0.498], [1.636, 4.742, 7.508], [4.379, 3.106, 8.441], [1.402, 7.107, 10.272]], "Ti": [[3.818, 0.944, 10.374], [5.656, 3.991, 5.095]], "Zn": [[2.755, 8.584, 5.107], [5.619, 1.578, 1.482], [5.304, 7.207, 10.548], [6.203, 4.437, 1.741], [1.076, 5.552, 4.685], [8.791, 8.537, 2.237]]}}, "structure_relaxed_by_dft": {"cubic_cell_side_angstrom": 11.389, "positions_angstrom": {"O": [[10.602, 10.709, 4.205], [9.297, 2.328, 5.278], [5.229, 5.459, 0.091], [1.303, 6.274, 8.492], [3.369, 7.957, 6.781], [2.303, 5.462, 10.82], [3.888, 9.827, 4.184], [8.422, 6.836, 3.502], [9.996, 10.784, 6.674], [7.711, 0.846, 7.006], [2.663, 0.099, 1.113], [4.955, 0.177, 2.746], [10.595, 8.014, 3.122], [9.47, 4.189, 1.852], [1.94, 7.162, 3.972], [2.575, 5.464, 6.125], [7.196, 9.562, 2.173], [8.138, 11.201, 9.918], [10.443, 11.039, 9.172], [5.469, 7.465, 8.35], [1.5, 8.017, 0.673], [11.083, 6.653, 10.647], [6.765, 10.792, 4.7], [2.92, 1.665, 3.333], [9.047, 3.722, 7.665], [7.561, 7.398, 6.199], [2.45, 3.031, 7.875], [7.102, 5.515, 8.138], [7.852, 4.781, 5.427], [9.817, 10.045, 1.555], [2.134, 2.973, 1.095], [2.975, 10.505, 10.206], [3.769, 5.112, 8.435], [6.435, 2.291, 4.591], [5.243, 0.622, 11.266], [4.431, 9.271, 1.532], [0.017, 4.357, 6.658], [3.092, 5.182, 2.007], [0.242, 1.107, 2.234], [3.439, 7.943, 10.618], [1.737, 11.242, 4.673], [1.271, 3.884, 3.896], [9.477, 8.884, 10.724], [5.866, 8.033, 3.99], [9.071, 6.837, 1.151], [0.824, 8.84, 5.782], [6.256, 5.09, 3.495], [4.062, 3.834, 4.441], [1.726, 1.245, 10.099], [9.235, 0.964, 0.806], [4.37, 1.174, 8.605], [10.379, 5.278, 4.467], [1.054, 8.933, 9.536], [7.828, 9.38, 7.935], [7.247, 2.834, 1.156], [5.274, 3.354, 6.782], [0.197, 11.086, 11.267], [8.492, 0.901, 3.331], [3.788, 2.946, 10.393], [8.593, 2.456, 9.995], [7.253, 7.428, 10.212], [9.245, 6.977, 8.644], [4.617, 3.217, 1.669], [0.338, 6.011, 2.022], [6.11, 3.336, 9.305], [1.209, 11.112, 7.554], [10.972, 2.702, 0.036], [8.596, 4.924, 10.626], [5.378, 5.866, 5.765], [1.857, 9.59, 2.412]], "Ta": [[7.816, 4.041, 9.077], [9.155, 6.981, 10.61], [8.699, 10.986, 8.043], [5.785, 9.871, 3.296], [0.931, 7.82, 2.555], [3.643, 4.445, 0.309], [10.073, 0.148, 2.663], [1.093, 10.811, 9.393], [0.391, 10.561, 5.828], [1.005, 1.605, 0.495], [2.942, 9.433, 0.527], [4.304, 6.478, 7.186], [9.524, 4.055, 5.859], [6.918, 6.604, 4.575], [2.954, 11.219, 3.128], [9.617, 10.735, 11.0], [7.482, 7.434, 8.098], [2.824, 3.541, 3.027], [9.96, 5.799, 2.627], [7.673, 1.052, 5.062], [8.982, 2.876, 0.374], [1.651, 4.686, 7.511], [4.38, 3.045, 8.411], [1.469, 7.086, 10.208]], "Ti": [[3.841, 0.892, 10.346], [5.676, 3.954, 5.079]], "Zn": [[2.741, 8.579, 5.132], [5.653, 1.569, 1.479], [5.266, 7.174, 10.442], [6.206, 4.425, 1.71], [1.072, 5.566, 4.725], [8.756, 8.497, 2.272]]}}, "run_times": ["melt and quench on the learned potential PET-MAD-S 1.6 (with VASP's single points, to correct its pressure), 6 runs (102 atoms): 6,318 to 8,492 s each on 4 vCPUs (AMD EPYC).", "r²SCAN+rVV10 relaxation in VASP, 6 runs (102 atoms): 814 to 3,129 s each on 16 vCPUs (AMD EPYC, Intel Xeon).", "r²SCAN response to a field in VASP, 4 runs (102 atoms): 1,571 to 3,967 s each on 16 vCPUs (AMD EPYC).", "r²SCAN response to a field in VASP (again, by damped steps, as the Born charges had missed their sum rule) (102 atoms): 3,952 s on 16 vCPUs (AMD EPYC).", "r²SCAN+rVV10 force constants in VASP, 4 runs (102 atoms): 862 to 1,753 s each on 16 vCPUs (AMD EPYC, Intel Xeon).", "r²SCAN+rVV10 elastic constants in VASP, 6 runs (102 atoms): 1,440 to 3,256 s each on 16 vCPUs (AMD EPYC, Intel Xeon).", "HSE06 levels in VASP, 4 runs (102 atoms): 221 to 235 s each on 16 vCPUs (AMD EPYC, Intel Xeon).", "r²SCAN optical spectrum in VASP, 4 runs (102 atoms): 568 to 1,277 s each on 16 vCPUs (AMD EPYC, Intel Xeon)."]}